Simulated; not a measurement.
{"formula": "TiCoPt", "space_group": "Cmcm", "property": "electric field gradients and quadrupole couplings", "method": {"name": "r²SCAN", "program": "dft", "known_error": "These runs use the DFT code's usual PAW data, as the ground state did."}, "notes": ["The gradients are for atoms at rest. Vzz is the tensor's principal value of largest size. A coupling is the size of eQVzz/h, for the isotope's tabulated quadrupole moment Q (Stone, IAEA, INDC(NDS)-0833, 2021).", "Spin–orbit coupling is left out, which can move the gradients at and beside Pt. In our tests it moved some heavy elements' by next to nothing, and Bi's in Bi₂Se₃ by over half.", "We haven't compared a gradient at Pt with measurement, so the known error doesn't cover it.", "The gradients are those of the magnetic state, whose order, uneven filling of the orbitals or slight distortion can give a site a gradient or an asymmetry that the structure's symmetry forbids. Where it makes a site's atoms differ, the largest is given. An NQR line leaves out the hyperfine field of that order, which would split it.", "The remaining notes are on the crystal's structure and ground state.", "r²SCAN puts the magnetic metals Cr, Fe and Co too low in energy beside many of their compounds, so one that has been made can seem unstable, most of all where that element is among its competing phases.", "r²SCAN can give a metal moments that are too large, or that the real one lacks, and can choose the wrong order."], "caution": "Some of these results are doubtful; see the notes after them.", "structure": {"cell": {"a": 3.725, "b": 11.405, "c": 3.883}, "sites": [["Ti", "4c", 0, 0.1049, 0.25], ["Co", "4c", 0, 0.7485, 0.25], ["Pt", "4c", 0, 0.4129, 0.25]], "relaxed_in": "r²SCAN", "starting_structure": "a calculated one from the Alexandria database"}, "values": {"sites": {"Ti": {"Vzz_1e21_V_per_m2": -1.48, "asymmetry": 0.56, "isotope": "49Ti", "quadrupole_coupling_size_MHz": 8.86, "highest_NQR_line_MHz": 1.84}, "Co": {"Vzz_1e21_V_per_m2": 2.83, "asymmetry": 0.48, "isotope": "59Co", "quadrupole_coupling_size_MHz": 28.8, "highest_NQR_line_MHz": 6.02}, "Pt": {"Vzz_1e21_V_per_m2": -13.8, "asymmetry": 0.83, "Vzz_axis": "along b"}}}, "ground_state": {"method": "r²SCAN", "program": "dft", "energy_above_hull_meV_per_atom": 59, "magnetic_order": "antiferromagnetic"}, "notes_on_the_results": {"notes": ["By Löwdin's projections in the DFT code, Pt's d orbitals hold 8.95 electrons, and dxy + dx²−y² − (dxz + dyz)/2 − dz² is −0.03, with z along the axis of Vzz. These counts move charge from anions to cations, so they compare only between sites with like neighbours, and to about 0.03 electron. A positive imbalance makes Vzz more positive, but uneven p orbitals, which aren't counted, often outweigh it.", "The gradient at Pt is what is left of large parts that cancel.", "At Ti and Co, a coarser mesh of k-points may change the gradient by up to a quarter, or by 0.04 × 10²¹ V/m² where it is small.", "Where the asymmetry is near 1, Vzz's sign and axis say little."]}, "run_times": {"this_property": ["r²SCAN single point with electric field gradients (12 atoms, 1,144 k-points, spin-polarised): 37 s on 16 vCPUs (Intel Xeon).", "r²SCAN single point with electric field gradients on a coarser k-mesh as a check (12 atoms, 540 k-points, spin-polarised): 2.8 min on 4 vCPUs (Intel Xeon).", "r²SCAN single point (12 atoms, 768 k-points, spin-polarised): 55 s on 16 vCPUs (AMD EPYC).", "Together these used 36 vCPU-minutes."]}}